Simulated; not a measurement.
{"formula": "Ag3OsI2Br6", "space_group": "C2/m", "property": "band gap", "method": {"name": "HSE06, without phonons or spin–orbit coupling", "program": "dft", "known_error": "In our one test on a magnet of a 4d or 5d metal HSE06's gap was about 2 eV wider than the measured one, and in 44 magnetic insulators of 3d metals it missed by 0.7 eV on average."}, "notes": ["Whether the gap is direct is judged in the zone of the magnetic cell, which is twice as large as the crystal's primitive cell and folds its bands.", "Spin–orbit coupling, which is left out, may narrow or close this gap.", "In our tests on 207 iodides, it took 0.2 eV off the gap in the median, and up to 0.5.", "HSE06 with spin–orbit coupling isn't set up here for magnets.", "The remaining notes are on the crystal's structure and ground state.", "Without a U, r²SCAN+rVV10 can turn an insulating oxide or halide with moments into a metal.", "The magnetic orders were compared without spin–orbit coupling, which is strong on Os, and can change which is lowest.", "r²SCAN+rVV10 can give a metal moments that are too large, or that the real one lacks, and can choose the wrong order."], "values": {"band_gap_eV": 0.31, "gap_type": "direct", "least_direct_gap_eV": 0.31, "band_gap_with_spin_orbit_eV": null}, "structure": {"cell": {"a": 14.54, "b": 7.685, "c": 6.064, "beta": 92.84}, "sites": [["Ag", "2a", 0, 0, 0], ["Ag", "4f", 0.25, 0.25, 0.5], ["Os", "2d", 0, 0.5, 0.5], ["I", "4i", 0.1812, 0, 0.1994], ["Br", "4i", 0.3668, 0, 0.7394], ["Br", "8j", 0.0769, 0.2709, 0.7298]], "relaxed_in": "r²SCAN+rVV10", "starting_structure": "a calculated one from the Alexandria database"}, "ground_state": {"method": "r²SCAN+rVV10", "program": "dft", "energy_above_hull_meV_per_atom": 7, "band_gap_eV": 0.0, "band_gap_with_spin_orbit_eV": 0.0, "magnetic_order": "antiferromagnetic"}, "notes_on_the_results": {"notes": ["The remaining notes are on the crystal's structure and ground state.", "Spin–orbit coupling takes the ground state's density of states at the Fermi level from 0.20 to 0.33 per eV per atom."]}, "run_times": {"this_property": ["HSE06 single point with band energies, 3 runs (24 atoms, 18 k-points, spin-polarised): from 1.8 min (bands at 5 k-points) to 2.2 min (bands at 7 k-points) on 32 vCPUs (Intel Xeon), summing to 5.8 min.", "PBEsol+U single point, 5 runs (24 atoms, 4 k-points, spin-polarised): 12 to 28 s each on 4 vCPUs (Intel Xeon), summing to 85 s.", "PBEsol+U search for the lowest filling of the orbitals (24 atoms, 4 k-points, spin-polarised, light settings): 3.6 min on 4 vCPUs (Intel Xeon).", "Together these used 3.4 vCPU-hours."]}}